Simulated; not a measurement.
{"formula": "ScCl", "space_group": "R-3m", "property": "magnetic ordering temperature, exchange couplings and magnons", "method": {"name": "r²SCAN linear response, with a classical Monte Carlo", "program": "The DFT code and UppASD 6.0.2"}, "notes": ["These values belong to the calculated collinear order, which may well not be the real one, and another order would have others.", "The spins are turned slightly, with all the electrons free to relax, and the energy is mapped on E = −Σ J e·e over pairs of unit vectors, so a positive J favours parallel spins.", "The Curie–Weiss temperature is much rougher than an ordering temperature, and can have the wrong sign where couplings compete.", "A coupling's neighbours are the number of such pairs that an atom of its first site has, on average.", "The remaining notes are on the crystal's structure and ground state.", "Without a U, r²SCAN+rVV10 can turn an insulating oxide or halide with moments into a metal.", "r²SCAN+rVV10 can give a metal moments that are too large, or that the real one lacks, and can choose the wrong order."], "caution": "Some of these results are doubtful; see the notes after them.", "values": {"curie_temperature_K": 170, "mean_field_temperature_K": 547, "curie_weiss_temperature_K": 547, "model_keeps_the_order": true, "magnon_bandwidth_meV": 667, "mean_spins_with_what_they_induce_μB": {"Sc": 0.84}, "chief_couplings": [{"pair": "Sc–Sc", "distance_Å": 3.21, "neighbours": 3, "J_meV": 31.0}, {"pair": "Sc–Sc", "distance_Å": 3.46, "neighbours": 6, "J_meV": 18.7}, {"pair": "Sc–Sc", "distance_Å": 4.72, "neighbours": 3, "J_meV": -6.2}, {"pair": "Sc–Sc", "distance_Å": 5.85, "neighbours": 6, "J_meV": -2.3}, {"pair": "Sc–Sc", "distance_Å": 5.99, "neighbours": 6, "J_meV": -3.2}, {"pair": "Sc–Sc", "distance_Å": 6.92, "neighbours": 6, "J_meV": -3.8}, {"pair": "Sc–Sc", "distance_Å": 8.37, "neighbours": 3, "J_meV": -3.8}, {"pair": "Sc–Sc", "distance_Å": 11.4, "neighbours": 6, "J_meV": 3.6}, {"pair": "Sc–Sc", "distance_Å": 11.4, "neighbours": 12, "J_meV": 0.0}]}, "structure": {"cell": {"a": 3.459, "c": 26.536}, "sites": [["Sc", "6c", 0, 0, 0.214], ["Cl", "6c", 0, 0, 0.3913]], "relaxed_in": "r²SCAN+rVV10", "starting_structure": "a calculated one from the Materials Project"}, "ground_state": {"method": "r²SCAN+rVV10", "program": "dft", "energy_above_hull_meV_per_atom": 0, "magnetic_order": "ferromagnetic", "kind_of_order_is_decided_in_this_method": false}, "notes_on_the_results": {"notes": ["An oxide or a halide without a gap is often a false metal, whose couplings can be far from the real crystal's.", "In this calculation it is a metal.", "All of one atom's couplings add up to: Sc +141 meV. The model fades them out between 12 and 24 Å, and each sum is of the faded ones, though the chief couplings are given whole.", "In the model this order is stable against every small turn, so no spiral, canting or other order lies lower.", "In one direction its order has next to no stiffness, since its layers or chains are hardly coupled or since couplings cancel, and a lone layer or chain of such spins never quite orders. So the Monte Carlo's figure is only an estimate: the temperature at which the order spreads across the finite sample that was simulated, or across one of its layers. Whether and where the real crystal orders would depend on its anisotropy and on quantum fluctuations, which are left out. Couplings that oppose this order cancel 47% of those that favour it. The Monte Carlo's figure is sensitive to errors in that share.", "The magnons are from linear spin-wave theory without anisotropy, and the stiffness D of ħω = Dq² is 85 meV Å², the geometric mean of three principal values that run from 26 to 150. That is an exchange stiffness A of 0.62 pJ/m. But the long waves depend too much on distant couplings for that to be given as a value. The higher magnons would be broadened by the electrons' spin flips. The model holds these small moments at a fixed size, so its magnons may be far off.", "The response is on a k-mesh of 1,176 points, with a smearing of 0.1 eV.", "Moments this small change their size as they turn, which the model leaves out, so the temperatures may be wrong by a factor of two or more.", "A metal's distant couplings converge slowly. In our test on 142 metals of up to 16 atoms, by the force theorem, a k-mesh 1.5 times as fine, with the couplings faded out by 36 Å, changed the mean-field temperature by a median 1%. It changed those stiffnesses and magnon speeds that we would give as values by a median 3%, and one in ten by over 14%, and it reversed the order's stability against small turns in 9 of the metals.", "The remaining notes are on the crystal's structure and ground state.", "The magnetic order is undecided, since the lowest states are too close to rank with confidence."]}, "run_times": {"this_property": ["r²SCAN single point (4 atoms, 169 k-points, spin-polarised, light settings): 6 s on 4 vCPUs (AMD EPYC).", "r²SCAN single point with exchange couplings (4 atoms, 1,176 k-points, spin-polarised): 10 min on 4 vCPUs (Intel Xeon).", "UppASD, classical Heisenberg Monte Carlo temperature scan with the model's ground state and spin waves (2 spins and 1,262 couplings per cell, supercells of some thousands of spins): 11 min on 2 vCPUs (AMD EPYC).", "Together these used 64 vCPU-minutes."]}}